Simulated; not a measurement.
{"formula": "LaIr2Ge", "space_group": "I4_1/amd", "property": "Mössbauer parameters", "of": {"nucleus": "193Ir"}, "method": {"name": "r²SCAN", "program": "dft", "known_error": "These runs use's own PAW data, which differ from the ground state's."}, "notes": ["Spin–orbit coupling is left out, which can move the gradients at and beside Ir. In our tests it moved some heavy elements' by next to nothing, and Bi's in Bi₂Se₃ by over half."], "structure": {"origin_choice": 2, "cell": {"a": 4.193, "c": 36.044}, "sites": [["La", "8e", 0, 0.25, 0.0498], ["Ir", "4a", 0, 0.75, 0.125], ["Ir", "4b", 0, 0.25, 0.375], ["Ir", "8e", 0, 0.25, 0.2305], ["Ge", "8e", 0, 0.25, 0.1618]], "relaxed_in": "r²SCAN", "starting_structure": "a calculated one, made by putting other elements into a structure from the Materials Project or the Crystallography Open Database and relaxing it with the learned potential PET-OMat"}, "values": {"sites": {"Ir1": {"isomer_shift_mm_per_s": -0.44, "quadrupole_splitting_mm_per_s": 2.04, "Vzz_1e21_V_per_m2": 13.2, "asymmetry": 0, "Vzz_axis": "along c"}, "Ir2": {"isomer_shift_mm_per_s": -0.56, "quadrupole_splitting_mm_per_s": 1.37, "Vzz_1e21_V_per_m2": 8.91, "asymmetry": 0, "Vzz_axis": "along c"}, "Ir3": {"isomer_shift_mm_per_s": 1.83, "quadrupole_splitting_mm_per_s": -3.47, "Vzz_1e21_V_per_m2": -20.6, "asymmetry": 0.77, "Vzz_axis": "along c (towards a neighbouring Ge)"}}, "mean_isomer_shift_mm_per_s": 0.66}, "ground_state": {"method": "r²SCAN", "program": "dft", "energy_above_hull_meV_per_atom": 0, "magnetic_order": "none"}, "notes_on_the_results": {"notes": ["The parameters are for atoms at rest. Velocities are for the γ ray of 73 keV. The splitting has the sign of eQVzz, for the ground level's tabulated quadrupole moment Q of +751 mb (Stone, IAEA, INDC(NDS)-0833, 2021). A site's number counts its element's sites in the structure's order.", "By Löwdin's projections in the DFT code, Ir1's d orbitals hold 8.08 electrons, and dxy + dx²−y² − (dxz + dyz)/2 − dz² is −0.16, with z along the axis of Vzz; Ir2's d orbitals hold 8.09 electrons, and dxy + dx²−y² − (dxz + dyz)/2 − dz² is −0.17, with z along the axis of Vzz; Ir3's d orbitals hold 8.07 electrons, and dxy + dx²−y² − (dxz + dyz)/2 − dz² is +0.18, with z along the axis of Vzz. These counts move charge from anions to cations, so they compare only between sites with like neighbours, and to about 0.03 electron. A positive imbalance makes Vzz more positive, but uneven p orbitals, which aren't counted, often outweigh it.", "The isomer shift is against Ir metal, from the density at the nucleus by a straight line that is fitted to the measured shifts of 7 sites. So few sites make the known error itself unsure, and five of them are complex ions, which we calculated in salts of our own choice."]}, "run_times": {"this_property": ["r²SCAN single point with electric field gradients (16 atoms, 675 k-points): 75 s on 4 vCPUs (Intel Xeon).", "r²SCAN single point with electric field gradients on a coarser k-mesh as a check (16 atoms, 288 k-points): 34 s on 4 vCPUs (Intel Xeon).", "r²SCAN single point (16 atoms, 288 k-points): 61 s on 4 vCPUs (AMD EPYC).", "Together these used 11 vCPU-minutes."]}}